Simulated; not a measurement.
{"formula": "Sr4Zn3F14", "space_group": "P-62m", "property": "vacancy", "of": {"defect": "Sr vacancy", "charge": 0}, "method": {"name": "r²SCAN supercell, relaxed in a fixed cell", "program": "dft", "known_error": "In 25 pure metals the vacancy's energy was 0.3 eV from the measured one on average and up to 1.1 eV off, and five vacancies other than O's in compounds with a gap were 0.2 to 1.1 eV too low; no alloy or metallic compound was checked, and of magnetic compounds only two oxides, whose O vacancies were 0.3 and 0.9 eV too high."}, "notes": ["Only the neutral defect was calculated, though in a crystal with a gap a charged one may cost less.", "An element's sites are numbered in the order in which the structure lists them.", "The remaining notes are on the crystal's structure and ground state.", "The gap of a halide in r²SCAN is typically 25 to 35% too narrow, by our tests."], "structure": {"cell": {"a": 6.763, "c": 7.115}, "sites": [["Sr", "2c", "1/3", "2/3", 0], ["Sr", "2e", 0, 0, 0.2382], ["Zn", "3g", 0.4582, 0, 0.5], ["F", "2d", "1/3", "2/3", 0.5], ["F", "3f", 0.7333, 0, 0], ["F", "3g", 0.7586, 0, 0.5], ["F", "6i", 0.3903, 0, 0.2325]], "relaxed_in": "r²SCAN", "starting_structure": "a measured one from the Crystallography Open Database"}, "values": {"formation_energy_with_its_atom_put_in_its_element_eV": null, "element_as": null, "change_of_net_moment_muB": null}, "ground_state": {"method": "r²SCAN", "program": "dft", "energy_above_hull_meV_per_atom": 6, "magnetic_order": "none"}, "notes_on_the_results": {"notes": ["Its energy isn't settled. The crystal itself has a lower form, into which the defect lets it relax. With the atom put back, the supercell of 126 atoms relaxes to 2 meV per atom under the crystal, or 0.29 eV in all. There F has moved furthest, by 0.40 Å, and to within 0.1 Å the space group is P-6. In a supercell of 126 atoms that repeats every 11.7 Å, the calculation gave 13.29 eV for the vacancy on Sr2, against fcc Sr (space group Fm-3m, ferromagnetic in r²SCAN, unlike the real metal; the moments lower that metal by about 8 meV per Sr atom). That is after 0.28 eV was taken off, by an estimate, for electrons or holes that crowd the bands. The vacancy is set against the supercell relaxed without it, which lies 0.29 eV under the undistorted crystal. A lone vacancy's energy in this crystal may be very different, so nothing here counts as a value. A learned potential (PET-OMat) finds the crystal itself ready to distort, as DFT does, so DFT started from the undistorted crystal. There was no general search for other minima, and one may be lower. 12 further starting structures for DFT had a new bond between two of the vacancy's anions. One of those gave the lowest form, though those anions moved apart again. Its lead over the other forms may include the crystal's own gain.", "The remaining notes are on the crystal's structure and ground state.", "The crystal's relaxation began in space group Cm with 21 atoms in the primitive cell, and ended within 0.03 Å of the higher symmetry of space group P-62m."]}, "run_times": {"this_property": ["The learned potential PET-OMat, relaxations of a supercell with a vacancy (125 atoms, 3 defect positions): 2.1 min on 16 vCPUs (AMD EPYC).", "r²SCAN relaxation in a fixed cell, 31 runs (4 k-points): from 51 s (126 atoms, 6 steps) to 2.3 min (125 atoms, 16 steps) on 16 vCPUs (AMD EPYC), summing to 53 min.", "r²SCAN single point, 36 runs: from 15 s (21 atoms, 96 k-points) to 2.2 min (125 atoms, 16 k-points) on 16 vCPUs (AMD EPYC), summing to 52 min.", "r²SCAN single point (21 atoms, 24 k-points): 13 s on 4 vCPUs (AMD EPYC).", "Together these used 29 vCPU-hours.", "Its runs, timed or not, include those on the perfect crystal, but not any shared ones behind its element's energy."]}}